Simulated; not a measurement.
{"formula": "K5V3Br12", "space_group": "P-62m", "property": "magnetic ground state among collinear orders", "method": {"name": "r²SCAN+U+rVV10 (U = 1 eV on V)", "program": "dft", "known_error": "On oxides and halides with a U in our tests, it told rightly whether a magnet has a net moment or is an antiferromagnet in 158 of 184, missed measured ordered moments by 0.3 μB on average, and gave an order to 10 of 11 that really have none. Its competing phases and elements may have used any of our builds. Put on one zero, their energies agreed within 0.13 meV per atom in nine of ten, but about one magnetic run in fifty ended in another state."}, "notes": ["The moments are spins alone, and a site's is that within a sphere whose radius is about 0.4 of its atom's shortest bond.", "The polarisation is averaged over about 0.1 eV."], "caution": "Some of these results are doubtful; see the notes after them.", "structure": {"cell": {"a": 13.069, "c": 4.01}, "sites": [["K", "2c", "1/3", "2/3", 0], ["K", "3f", 0.2833, 0, 0], ["V", "3g", 0.6708, 0, 0.5], ["Br", "3f", 0.5381, 0, 0], ["Br", "3f", 0.8076, 0, 0], ["Br", "6k", 0.2122, 0.442, 0.5]], "relaxed_in": "r²SCAN+U+rVV10 (U = 1 eV on V)", "starting_structure": "a guess, made by putting other elements into another crystal's structure, and relaxing or resizing it with learned potentials"}, "values": {"magnetic_order": "ferromagnetic", "kind_of_order_is_decided_in_this_method": false, "net_moment_μB_per_formula_unit": 8.0, "magnetisation_T": 0.16, "site_moments_μB": {"V": 2.37}, "spin_polarisation_at_fermi_level_percent": 100, "whole_band_gap_of_the_insulating_spin_eV": 4.55, "list_of_orders": [{"order": "parallel spins", "energy_meV_per_magnetic_atom": 0}, {"order": "spins opposed in none of the V–V pairs at 4.01 Å, none at 7.45 Å and 2/3 at 7.59 Å", "energy_meV_per_magnetic_atom": 0.1}, {"order": "spins opposed in none of the V–V pairs at 4.01 Å, 2/3 at 7.45 Å and 2/3 at 7.59 Å", "energy_meV_per_magnetic_atom": 0.3}, {"order": "spins opposed in half of the V–V pairs at 4.01 Å, none at 7.45 Å and none at 7.59 Å", "energy_meV_per_magnetic_atom": 14.5}, {"order": "spins opposed in all of the V–V pairs at 4.01 Å, none at 7.45 Å and none at 7.59 Å", "energy_meV_per_magnetic_atom": 38}]}, "ground_state": {"method": "r²SCAN+U+rVV10", "program": "dft", "energy_above_hull_meV_per_atom": 8}, "notes_on_the_results": {"notes": ["By their coarse meshes of k-points, the list's energies can be several meV off.", "The magnetic order is undecided, since the lowest states are too close to rank with confidence. One of them has opposed spins and no net moment, and the values are for another.", "This is the lowest state found from eight collinear starts. The list's distances and energies, per V, are from rougher runs with fewer k-points, on the structure relaxed from parallel spins. With the full k-points, and relaxed only where that promised a gain, the best other state lies 0.2 meV per V higher. The best other state turns over less often than the simplest orders do, as with two layers up and two down, or unevenly, as with one spin in four. Against parallel spins, the lowest of the simplest lies at +37 meV per V with the full k-points. The list leaves out further states, from +39 up.", "The electrons with a U may settle in several states, and this is the lowest that a search found in this cell.", "It is a half-metal, with its gap in the minority spin.", "The crystal comes out as a metal with its U, which suits insulators: a U favours moments, and an order of charges or orbitals that would open a gap can be missed."]}}